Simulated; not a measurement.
{"formula": "Pb7Bi4Se13", "space_group": "C2/m", "property": "cell", "units": {"volume": "Å³ per atom", "a": "Å", "b": "Å", "c": "Å", "β": "degrees"}, "notes": ["A calculated cell leaves out zero-point and thermal expansion, unless its method names them.", "The starting structure is a calculated one from the Materials Project, with 24 atoms in the primitive cell.", "The real crystal has Pb and Bi partly mixed. This is an ordered model of it.", "A method without structure_from relaxed the crystal itself. Its time sums all of its runs on this crystal, with any search of magnetic orders. A method with structure_from starts from that ground state, whose runs its time leaves out, and so does one with relaxed_again_from, which then relaxes the crystal by its own method. Runs on elements and free atoms, which many crystals share, are mostly left out too. Machines differ, so like runs' times can differ severalfold. K-points are counted before symmetry."], "calculated": {"the local density approximation": [{"method": "LDA", "program": "our DFT code", "values": {"volume": 27.71, "a": 13.851, "b": 4.168, "c": 23.2, "β": 96.74}, "vCPU_hours": 0.84, "longest_run": "Our DFT code, LDA single point (24 atoms, 20 k-points, spin-polarised): 53 s on 4 vCPUs (AMD EPYC)"}], "GGAs": [{"method": "AM05", "program": "VASP 6.6.1", "values": {"volume": 29.03, "a": 14.078, "b": 4.217, "c": 23.634, "β": 96.68}}, {"method": "BLYP", "program": "our DFT code", "caution": "Some of these results are doubtful; see the notes after them.", "values": {"volume": 33.57, "a": 14.771, "b": 4.389, "c": 25.05, "β": 97.14}, "vCPU_hours": 0.94, "longest_run": "Our DFT code, BLYP single point (24 atoms, 20 k-points, spin-polarised): 57 s on 4 vCPUs (AMD EPYC)", "notes_on_the_results": {"notes": ["Its relaxation moved far from the starting structure, so its bonding may differ from the real crystal's."]}}, {"method": "PBE", "program": "VASP 6.6.1", "values": {"volume": 30.44, "a": 14.314, "b": 4.281, "c": 24.01, "β": 96.72}}, {"method": "PBE", "program": "our DFT code", "values": {"volume": 30.45, "a": 14.297, "b": 4.283, "c": 24.034, "β": 96.69}, "vCPU_hours": 0.82, "longest_run": "Our DFT code, PBE single point (24 atoms, 20 k-points, spin-polarised): 55 s on 4 vCPUs (AMD EPYC)"}, {"method": "PBEsol", "program": "our DFT code", "values": {"volume": 28.56, "a": 13.995, "b": 4.205, "c": 23.454, "β": 96.69}, "vCPU_hours": 0.93, "longest_run": "Our DFT code, PBEsol single point (24 atoms, 20 k-points, spin-polarised): 53 s on 4 vCPUs (AMD EPYC)"}, {"method": "PBEsol", "program": "VASP 6.6.1", "values": {"volume": 28.61, "a": 14.016, "b": 4.205, "c": 23.461, "β": 96.69}}, {"method": "revPBE", "program": "our DFT code", "values": {"volume": 31.81, "a": 14.493, "b": 4.323, "c": 24.547, "β": 96.85}, "vCPU_hours": 0.94, "longest_run": "Our DFT code, revPBE single point (24 atoms, 20 k-points, spin-polarised): 55 s on 4 vCPUs (AMD EPYC)"}, {"method": "RPBE", "program": "our DFT code", "caution": "Some of these results are doubtful; see the notes after them.", "values": {"volume": 32.63, "a": 14.601, "b": 4.34, "c": 24.904, "β": 97.07}, "vCPU_hours": 1.0, "longest_run": "Our DFT code, RPBE single point (24 atoms, 20 k-points, spin-polarised): 52 s on 4 vCPUs (AMD EPYC)", "notes_on_the_results": {"notes": ["Its relaxation moved far from the starting structure, so its bonding may differ from the real crystal's."]}}], "GGAs with dispersion forces": [{"method": "BEEF-vdW", "program": "VASP 6.6.1", "values": {"volume": 31.36, "a": 14.448, "b": 4.324, "c": 24.262, "β": 96.81}}, {"method": "optB86b-vdW", "program": "VASP 6.6.1", "values": {"volume": 29.39, "a": 14.149, "b": 4.242, "c": 23.667, "β": 96.79}}, {"method": "optB88-vdW", "program": "VASP 6.6.1", "values": {"volume": 30.01, "a": 14.255, "b": 4.272, "c": 23.826, "β": 96.82}}, {"method": "PBE+D3", "program": "our DFT code", "values": {"volume": 28.88, "a": 14.057, "b": 4.222, "c": 23.52, "β": 96.72}, "vCPU_hours": 0.73, "longest_run": "Our DFT code, PBE+D3 single point with band energies (24 atoms, 40 k-points, bands at 98 k-points): 45 s on 16 vCPUs (Intel Xeon)"}, {"method": "rev-vdW-DF2", "program": "VASP 6.6.1", "values": {"volume": 29.53, "a": 14.174, "b": 4.25, "c": 23.701, "β": 96.79}}, {"method": "revPBE+D3", "program": "our DFT code", "caution": "Some of these results are doubtful; see the notes after them.", "values": {"volume": 29.13, "a": 14.051, "b": 4.235, "c": 23.695, "β": 97.4}, "vCPU_hours": 0.97, "longest_run": "Our DFT code, revPBE+D3 single point (24 atoms, 20 k-points, spin-polarised): 58 s on 4 vCPUs (AMD EPYC)", "notes_on_the_results": {"notes": ["D3's coefficients change steeply with this crystal's size, which may have given it a false cell, energy, modulus or magnetic order."]}}, {"method": "rVV10", "program": "VASP 6.6.1", "values": {"volume": 30.68, "a": 14.355, "b": 4.309, "c": 23.972, "β": 96.84}}, {"method": "vdW-DF-cx", "program": "VASP 6.6.1", "values": {"volume": 28.81, "a": 14.049, "b": 4.217, "c": 23.506, "β": 96.8}}, {"method": "vdW-DF2", "program": "VASP 6.6.1", "values": {"volume": 33.41, "a": 14.782, "b": 4.422, "c": 24.709, "β": 96.95}}, {"method": "vdW-DF3-opt2", "program": "VASP 6.6.1", "values": {"volume": 29.36, "a": 14.146, "b": 4.242, "c": 23.646, "β": 96.8}}], "meta-GGAs": [{"method": "LAK", "program": "VASP 6.6.1", "values": {"volume": 32.46, "a": 14.647, "b": 4.358, "c": 24.593, "β": 96.94}}, {"method": "MS2", "program": "VASP 6.6.1", "values": {"volume": 28.99, "a": 14.052, "b": 4.215, "c": 23.658, "β": 96.74}}, {"method": "OFR2", "program": "VASP 6.6.1", "values": {"volume": 28.71, "a": 14.025, "b": 4.207, "c": 23.518, "β": 96.73}}, {"method": "revTPSS", "program": "VASP 6.6.1", "values": {"volume": 29.31, "a": 14.104, "b": 4.234, "c": 23.725, "β": 96.73}}, {"method": "r²SCAN", "program": "our DFT code", "values": {"volume": 29.84, "a": 14.183, "b": 4.256, "c": 23.895, "β": 96.77}, "vCPU_hours": 1.1, "longest_run": "Our DFT code, r²SCAN relaxation (24 atoms, 20 k-points, 7 steps): 1.8 min on 4 vCPUs (Intel Xeon Platinum 8259CL)"}, {"method": "r²SCAN", "program": "VASP 6.6.1", "values": {"volume": 29.84, "a": 14.201, "b": 4.254, "c": 23.876, "β": 96.79}}, {"method": "r²SCAN", "program": "ABINIT 10.8.3", "values": {"volume": 29.85, "a": 14.204, "b": 4.255, "c": 23.872, "β": 96.78}}, {"method": "r²SCAN+D3", "program": "our DFT code", "values": {"volume": 29.14, "a": 14.076, "b": 4.228, "c": 23.662, "β": 96.78}, "vCPU_hours": 1.0, "longest_run": "Our DFT code, r²SCAN+D3 single point with band energies (24 atoms, 40 k-points, bands at 98 k-points): 67 s on 16 vCPUs (Intel Xeon)"}, {"method": "r²SCAN+D4", "program": "our DFT code", "values": {"volume": 29.44, "a": 14.127, "b": 4.241, "c": 23.758, "β": 96.81}, "vCPU_hours": 0.94, "longest_run": "Our DFT code, r²SCAN+D4 single point with band energies (24 atoms, 40 k-points, bands at 99 k-points): 44 s on 16 vCPUs (AMD EPYC)"}, {"method": "r²SCAN+rVV10", "program": "our DFT code", "values": {"volume": 29.12, "a": 14.072, "b": 4.229, "c": 23.654, "β": 96.79}, "vCPU_hours": 0.95, "longest_run": "Our DFT code, r²SCAN+rVV10 single point with band energies (24 atoms, 40 k-points, bands at 11 k-points): 1.9 min on 4 vCPUs (Intel Xeon Platinum 8375C)"}, {"method": "r²SCAN-L", "program": "VASP 6.6.1", "values": {"volume": 30.07, "a": 14.226, "b": 4.267, "c": 23.943, "β": 96.78}}, {"method": "SCAN", "program": "VASP 6.6.1", "values": {"volume": 29.54, "a": 14.162, "b": 4.24, "c": 23.78, "β": 96.79}}], "hybrid functionals": [{"method": "B3LYP", "program": "our DFT code", "caution": "Some of these results are doubtful; see the notes after them.", "values": {"volume": 32.49, "a": 14.617, "b": 4.337, "c": 24.792, "β": 97.08}, "vCPU_hours": 4.3, "longest_run": "Our DFT code, B3LYP relaxation (24 atoms, 15 k-points, 8 steps): 4.2 min on 32 vCPUs (AMD EPYC)", "notes_on_the_results": {"notes": ["Its relaxation moved far from the starting structure, so its bonding may differ from the real crystal's."]}}, {"method": "HSE06", "program": "our DFT code", "values": {"volume": 29.75, "a": 14.176, "b": 4.246, "c": 23.892, "β": 96.73}, "vCPU_hours": 4.8, "longest_run": "Our DFT code, HSE06 single point with band energies (24 atoms, 20 k-points, bands at 7 k-points): 3.3 min on 32 vCPUs (Intel Xeon)"}, {"method": "HSE06", "program": "VASP 6.6.1", "values": {"volume": 29.64, "a": 14.145, "b": 4.24, "c": 23.89, "β": 96.75}}, {"method": "HSE06+D3", "program": "our DFT code", "values": {"volume": 27.84, "a": 13.88, "b": 4.172, "c": 23.245, "β": 96.8}, "vCPU_hours": 3.7, "longest_run": "Our DFT code, HSE06 single point with band energies (24 atoms, 20 k-points, bands at 7 k-points): 3.2 min on 32 vCPUs (Intel Xeon)"}, {"method": "HSEsol", "program": "our DFT code", "values": {"volume": 28.48, "a": 13.978, "b": 4.196, "c": 23.47, "β": 96.71}, "vCPU_hours": 28, "longest_run": "Our DFT code, HSEsol relaxation (24 atoms, 15 k-points, 7 steps): 37 min on 32 vCPUs (Intel Xeon)"}, {"method": "PBE0", "program": "our DFT code", "values": {"volume": 29.8, "a": 14.194, "b": 4.246, "c": 23.905, "β": 96.75}, "vCPU_hours": 6.2, "longest_run": "Our DFT code, PBE0 single point with band energies (24 atoms, 20 k-points, bands at 7 k-points): 5.3 min on 32 vCPUs (Intel Xeon)"}, {"method": "r²SCAN0", "program": "our DFT code", "values": {"volume": 29.63, "a": 14.15, "b": 4.238, "c": 23.886, "β": 96.79}, "vCPU_hours": 4.3, "longest_run": "Our DFT code, r²SCAN0 relaxation (24 atoms, 15 k-points, 7 steps): 4.3 min on 32 vCPUs (Intel Xeon)"}, {"method": "r²SCANh", "program": "our DFT code", "values": {"volume": 29.71, "a": 14.163, "b": 4.248, "c": 23.872, "β": 96.79}, "vCPU_hours": 4.2, "longest_run": "Our DFT code, r²SCANh relaxation (24 atoms, 15 k-points, 6 steps): 2.5 min on 32 vCPUs (AMD EPYC)"}]}}